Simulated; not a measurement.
{"title": "Selective deposition: H₂ [hydrogen] on what MoF₆ [molybdenum hexafluoride] leaves on amorphous Si₃N₄ with 4.3 NH₂ and 4.3 NH per nm²", "notation": "A star marks what is bound to the surface. Where an atom is called the face's, it may be the fragment's.", "series": [{"series": "Selective deposition: H₂ [hydrogen] on what MoF₆ [molybdenum hexafluoride] leaves on each surface", "what_changes": "the surface"}, {"series": "Selective deposition: H₂ [hydrogen] on what each precursor leaves on amorphous Si₃N₄ with 4.3 NH₂ and 4.3 NH per nm²", "what_changes": "the precursor"}, {"series": "Selective deposition: each co-reactant on what MoF₆ [molybdenum hexafluoride] leaves on amorphous Si₃N₄ with 4.3 NH₂ and 4.3 NH per nm²", "what_changes": "the co-reactant"}], "method": {"slab": "The slab was cut from a glass that learned NEP potentials quenched from the melt, and that r²SCAN+rVV10 relaxed to zero stress. Its lower part is held, and the cut bonds there are capped with H. The learned PET-MAD-S 1.6 annealed both the glass and the slab's top, and r²SCAN+rVV10 then chose among several forms. It carries the product of the fastest first reaction that was found, N–H* + MoF₆ → N–MoF₅* + HF. For this record DFT relaxed all but the 39 held atoms of the slab's 110 (MoSi₃₁N₄₆H₂₇F₅), in a periodic cell of 10.73 by 10.87 Å at 87° (1.16 nm²) that is 25 Å high.", "dft": "Plane-wave PAW DFT, with a cutoff of 570 eV (around which the plane waves fade out), the Γ point alone, Gaussian smearing of 0.01 eV and a dipole correction. Each gas is one molecule in a box, at the same cutoff. Structures were converged on r²SCAN+rVV10's own forces, to 0.03 eV/Å unless a doubt says otherwise, by our optimiser, in which a learned potential only chooses the next point. Each energy is then a single point with a search for lower electronic states, magnetic ones included. The values in HSE06-D3(BJ), optB88-vdW and rev-vdW-DF2 are such single points on r²SCAN+rVV10's structures, and not those methods' own minima or saddles. ωB97M-V was run only where r²SCAN+rVV10 gives the slab a gap of over 1.2 eV in all the states concerned.", "search_for_poses": "The bound state is the lowest unreacted one that the searches for reactions met, so only places near the reacting sites were tried.", "search_for_reactions": "The sorts of reaction were chosen by rule, from the molecule's groups and the face's sites. Each was searched with the potential PET-MAD (PET-MAD-S 1.6, learned from r²SCAN without spin), with D3(BJ) added, from many docked starts at a few sites of each kind, by climbing from half-made bonds and by driving them. A second search with a learned potential proposed further paths. DFT followed the likeliest paths of the likeliest sorts, going by their tops and by how firmly their products are held. A product is its own path's, and a lower one may lie at another site. A saddle has a negative curvature in DFT, and was followed down on both sides. No barrier was searched for between the gas, the bound state and a path's own start. A lower path, or another reaction altogether, may exist.", "warnings": "The optimiser's points go through the program's interface for dynamics, which can warn of a trajectory's energy whenever the search jumps to an unrelated structure. A real change of electronic state at a given structure shows against its single point, and is then listed as a doubt.", "states": "All of these are r²SCAN+rVV10's, unless a key names another method. An atom's number is its place in the cell, and a bonded neighbour is any atom within about 1.3 times the sum of the covalent radii, which at a saddle can be a mere contact. Energies count from the surface before the step, with any arriving gas far away. An imaginary wavenumber is from DFT's curvature along a direction that the optimiser's model gave, so its size is a lower limit. A slab's gap and edges are those of the whole thin slab at its k-points, surface states and underside included, so they aren't the material's own. Where a molecule has no bound empty level, its LUMO is a state of its box. The dipole is the whole cell's, and is positive where its positive end is on top. Lists of vibrations hold the other atoms still, and so can give a smaller imaginary one. Positions are those of the molecule and the atoms that hold it, with the vacuum along +z."}, "known_errors": ["This method's transition states missed our check against measurements: r²SCAN+rVV10 put 18 of 19, mostly of small molecules on silicon and metals, lower against the gas than experiments do, and was off by 0.38 eV on average (76% of their mean size, or 3.7 decades in a rate at 250 °C), and rev-vdW-DF2 by 0.30 eV (59%). A second check judged r²SCAN+rVV10's mean errors by pass marks that we fixed beforehand. Its measurements are mostly of small molecules, and its desorptions mostly of weakly bound ones, near 200 K. The 55 free-energy barriers to desorption from metals were 22% off, mostly too high, which passes, but is no better than guessing one value for all (rev-vdW-DF2 was 30% off, mostly too low, and misses). Without Au and Ag r²SCAN+rVV10's error is 32%, which would miss. The 31 on bare oxides and graphite were 18% off, which passes (rev-vdW-DF2 was 29% off, and misses). The 20 prefactors of desorption were 1.5 decades off, mostly too high, which only just passes, but is no better than guessing one value for all. The 16 free-energy barriers to a first reaction on metals were 26% off, mostly too low, which misses (rev-vdW-DF2 was 26% off, mostly too low, and misses). The 14 free-energy barriers to a layer's decomposition on metals were 51% off, mostly too high, which misses, and is no better than guessing one value for all (rev-vdW-DF2 was 50% off, and misses). The worst was four times too high, in a perfect layer that left its fragments no free site, and 3 more layers gave no value. The 10 chances that a precursor reacts at a collision were 4.2 decades off, too high in 8, which misses, and is no better than guessing one value for all (rev-vdW-DF2 was 4.0 decades off, too high in 8, and misses). About half of those references are our estimates from the dose that saturates a face, whereas the calculation is for its best site. The 12 chances that H₂ or CH₄ reacts at a collision with a metal were 1.6 decades off, too high in 12, which passes (rev-vdW-DF2 was 1.0 decades off, too high in 10, and passes). The 43 full layers' densities were 27% off, which misses. On metals the outcome was right for 42 of 43 molecules that react on heating, and 18 of 27 that leave whole, which misses. Another 5 of its slowest cases hadn't ended. No rate was checked for a precursor of Mo, Ru or Hf, on a native oxide, or for any precursor on a layer.", "In r²SCAN+rVV10, 39 bound states moved by 0.02 eV on average (1% of the binding), and by 0.2 eV at most. The tops of 34 fastest reactions moved by 0.11 eV (11% of the barrier): four were lower by 0.1 to 0.5 eV, and three were higher, the worst by 0.8 and 1.2 eV. Once a slower reaction's top fell by 0.5 eV, which made it the fastest. Both searches share their potentials and their rules for sites, so they can miss the same path.", "Outside the rates, energies are electronic ones, extrapolated to no smearing, with no zero-point, thermal or entropy terms and no spin–orbit coupling. They hold for this slab and coverage, and the slab's size wasn't varied for this case.", "The face is one ideal slab, without steps, defects or impurities other than any that its description names, and it carries one such molecule in each cell.", "These are calculated steps on ideal slabs, and no forecast of whether or where a film grows, even where the methods agree. A rule that we built on such steps called 22 of 50 published cases of selective deposition rightly (44%), where always saying “no selectivity” gets 25.", "The Si₃N₄ slab isn't in its lowest form. The values here count from the slab as it was prepared, unless they say otherwise."], "doubts": ["This is one patch of 1.2 nm² of one glass, whose sites differ from each other and from other patches'. Its top has tetrahedra that share an edge, which may be unusually reactive.", "The fragment is taken as given. By r²SCAN+rVV10 at 250 °C and 10 Pa it forms at 10^4.0 s⁻¹ for each site. That first reaction has doubts of its own."], "binding": {"value": {"quantity": "adsorption energy, which is negative where it binds. With its sign turned it's the barrier to desorption, if none lies in the way of adsorption", "eV": {"r²SCAN+rVV10": -0.08, "HSE06-D3(BJ)": -0.1, "optB88-vdW": -0.11, "rev-vdW-DF2": -0.09}, "agreement": "The slab's 4 methods with dispersion agree on the sign, and span 0.03 eV, about a value near zero."}, "held_by": "no bond or hydrogen bond, going by distances", "shortest_distances_Å": {"its H to the face's Si": 3.14}, "states": {"the surface alone": {"bonded_neighbours_Å": {"Si60": "N56 1.71, N67 1.71, N39 1.75, N70 1.78", "N70": "Si69 1.73, Si60 1.78, Si71 1.78"}, "bader_charges_e": {"Si60": 3.2, "N70": -2.39}, "gap_eV": {"r²SCAN+rVV10": 0.3, "HSE06-D3(BJ)": 1.08}, "band_edges_from_the_vacuum_eV": {"r²SCAN+rVV10": {"highest_filled": -5.71, "lowest_empty": -5.42}, "HSE06-D3(BJ)": {"highest_filled": -6.32, "lowest_empty": -5.25}}, "dipole_e_Å": -0.31}, "the free molecule": {"bonded_neighbours_Å": {"H111": "H112 0.74", "H112": "H111 0.74"}, "bader_charges_e": {"H111": 0.0, "H112": 0.0}, "homo_lumo_gap_eV": {"r²SCAN+rVV10": 10.91, "HSE06-D3(BJ)": 11.49}}, "the bound molecule": {"bonded_neighbours_Å": {"Si60": "N56 1.71, N67 1.71, N39 1.75, N70 1.78", "N70": "Si69 1.73, Si60 1.78, Si71 1.78", "H111": "H112 0.74", "H112": "H111 0.74"}, "bader_charges_e": {"Si60": 3.2, "N70": -2.38, "H111": -0.02, "H112": 0.01, "sum over the atoms from the gas": 0.0}, "gap_eV": {"r²SCAN+rVV10": 0.3, "HSE06-D3(BJ)": 1.08}, "dipole_e_Å": -0.31}}, "vibrations": {"method": "r²SCAN+rVV10, harmonic, with imaginary wavenumbers written as negative", "moving_atoms": "H2", "zero_point_energy_less_the_reactants_eV": 0.05, "wavenumbers_per_cm": [4370, 289, 207, 161, 110, 78]}, "positions_Å": "N39 2.83 -0.29 10.81; N56 4.74 1.27 12.23; Si60 3.78 -0.15 12.26; N67 4.66 -1.57 12.59; Si69 1.54 -1.48 12.85; N70 2.34 -0.01 13.31; Si71 1.26 1.40 13.24; H111 5.02 0.26 15.66; H112 4.36 0.14 15.33"}, "reactions": [{"sort": "transfer of its hydrogen to the fragment's F", "equation": "MoF₅* + H₂ → MoHF₄* + HF", "reacting_bonds": {"where_the_path's_search_began": "at the grafted Mo, with the proton brought to an NH₂ bonded to one Si", "bonds_to_form": ["Mo105–H111"], "bonds_to_break": ["H111–H112", "Mo105–F108"], "pairs_that_the_search_drew_together": ["H112–F108", "H112–N102"]}, "outcome": "Two saddles were found on the path. The product has a lower form, which DFT relaxed from another start, and the way to it wasn't calculated. DFT relaxed another start at this site to a minimum with the by-product still adsorbed, and that gives the products on the surface. No way to it was joined. The by-product was then taken away and the rest relaxed by DFT, with no saddle for its leaving searched for.", "doubts": ["Some of these results are doubtful; see the notes after them."], "clusters": "A value “on a cluster” is the slab's in HSE06-D3(BJ), plus the named method's less HSE06-D3(BJ)'s on H9F5MoN2Si, which is cut from each structure around the reacting atoms, with H on its 4 cut bonds. A gas is its own cluster. Those runs are the DFT code's, all-electron and scalar-relativistic, with the functionals in x2c-TZVPPall with added diffuse functions, and with no counterpoise correction. CCSD(T) is on restricted Hartree–Fock orbitals, with a frozen core and frozen natural orbitals, in x2c-TZVPPall, and MP2 adds the step to x2c-QZVPPall with diffuse functions, without extrapolating. Whatever the cluster leaves out, such as most of a molecule's binding by dispersion, stays the hybrid's. As a test of the cut, the change from r²SCAN+rVV10 to HSE06-D3(BJ) in the barrier differs by 0.04 eV between cluster and slab, or 4% of that value.", "values": [{"quantity": "barrier, from the bound molecule to the highest saddle", "eV": {"r²SCAN+rVV10": 0.89, "HSE06-D3(BJ)": 0.98, "optB88-vdW": 1.01, "rev-vdW-DF2": 0.95}, "agreement": "The slab's 4 methods with dispersion span 0.12 eV, or 13% of r²SCAN+rVV10's value."}, {"quantity": "energy of the highest saddle, from the reactants apart", "eV": {"r²SCAN+rVV10": 0.81, "CCSD(T) on a cluster": 1.05, "HSE06-D3(BJ)": 0.88, "optB88-vdW": 0.9, "rev-vdW-DF2": 0.86, "ωB97M-V on a cluster": 0.97}, "agreement": "The slab's 4 methods with dispersion agree on the sign, and span 0.09 eV, or 11% of r²SCAN+rVV10's value."}, {"quantity": "reaction energy with all the products on the surface, from the reactants apart", "eV": {"r²SCAN+rVV10": 0.61, "HSE06-D3(BJ)": 0.26, "optB88-vdW": 0.68, "rev-vdW-DF2": 0.64}, "agreement": "The slab's 4 methods with dispersion agree on the sign, and span 0.42 eV, or 69% of r²SCAN+rVV10's value."}, {"quantity": "reaction energy with the by-product in the gas, from the reactants apart", "eV": {"r²SCAN+rVV10": 1.25, "HSE06-D3(BJ)": 0.86, "optB88-vdW": 1.31, "rev-vdW-DF2": 1.23}, "agreement": "The slab's 4 methods with dispersion agree on the sign, and span 0.45 eV, or 36% of r²SCAN+rVV10's value."}, {"quantity": "the same, with the product in its settled form", "eV": {"r²SCAN+rVV10": 1.02, "HSE06-D3(BJ)": 0.54, "optB88-vdW": 1.09, "rev-vdW-DF2": 0.99}, "agreement": "The slab's 4 methods with dispersion agree on the sign, and span 0.55 eV, or 54% of r²SCAN+rVV10's value."}, {"quantity": "desorption energy of the by-product, which includes the surface's relaxation afterwards, with no barrier searched for", "eV": {"r²SCAN+rVV10": 0.64, "HSE06-D3(BJ)": 0.6, "optB88-vdW": 0.63, "rev-vdW-DF2": 0.59}, "agreement": "The slab's 4 methods with dispersion agree on the sign, and span 0.05 eV, or 8% of r²SCAN+rVV10's value."}], "notes": ["Where two minima follow each other on the path, the saddle between them wasn't located. They can differ in conformation or in bonding."], "states": [{"state": "the path's start", "is": "a minimum", "energy_eV": -0.08, "lengths_Å": {"Mo105–H111": 5.33, "H111–H112": 0.74, "Mo105–F108": 1.88, "H112–F108": 5.6, "H112–N102": 4.02}, "bonded_neighbours_Å": {"N102": "H103 1.01, H104 1.01, Si71 1.71", "Mo105": "F109 1.85, F110 1.86, F106 1.86, F108 1.88, F107 1.89, N97 1.89", "F108": "Mo105 1.88", "H111": "H112 0.74", "H112": "H111 0.74"}, "bader_charges_e": {"N102": -1.56, "Mo105": 3.04, "F108": -0.59, "H111": -0.02, "H112": 0.01, "sum over the atoms from the gas": 0.0}, "gap_eV": {"r²SCAN+rVV10": 0.3, "HSE06-D3(BJ)": 1.08}, "dipole_e_Å": -0.31}, {"state": "saddle 1", "is": "a saddle", "energy_eV": 0.77, "lengths_Å": {"Mo105–H111": 2.11, "H111–H112": 0.8, "Mo105–F108": 1.88, "H112–F108": 2.94, "H112–N102": 1.8}, "angles_deg": {"H112–H111–Mo105": 109, "F108–Mo105–H111": 70}, "imaginary_wavenumber_per_cm": 137, "bonded_neighbours_Å": {"N102": "H103 1.01, H104 1.01, Si71 1.73", "Mo105": "F109 1.86, F107 1.86, F108 1.88, F106 1.89, F110 1.91, N97 1.91, H111 2.11", "F108": "Mo105 1.88", "H111": "H112 0.80, Mo105 2.11", "H112": "H111 0.80"}, "bader_charges_e": {"N102": -1.53, "Mo105": 2.98, "F108": -0.59, "H111": -0.18, "H112": 0.22}, "gap_eV": {"r²SCAN+rVV10": 0.65, "HSE06-D3(BJ)": 1.5}, "dipole_e_Å": -0.29}, {"state": "intermediate 1", "is": "a minimum", "energy_eV": -0.03, "lengths_Å": {"Mo105–H111": 1.67, "H111–H112": 2.28, "Mo105–F108": 1.9, "H112–F108": 3.62, "H112–N102": 1.03}}, {"state": "intermediate 2", "is": "a minimum", "energy_eV": 0.1, "lengths_Å": {"Mo105–H111": 1.64, "H111–H112": 2.08, "Mo105–F108": 2.02, "H112–F108": 1.6, "H112–N102": 1.06}}, {"state": "saddle 2", "is": "a saddle", "energy_eV": 0.81, "lengths_Å": {"Mo105–H111": 1.65, "H111–H112": 2.05, "Mo105–F108": 3.18, "H112–F108": 0.99, "H112–N102": 1.63}, "angles_deg": {"H112–H111–Mo105": 121, "F108–Mo105–H111": 40}, "imaginary_wavenumber_per_cm": 31, "bonded_neighbours_Å": {"N102": "H104 1.01, H103 1.02, Si71 1.75", "Mo105": "H111 1.65, F109 1.83, F110 1.86, F106 1.87, F107 1.89, N97 1.98", "F108": "H112 0.99", "H111": "Mo105 1.65", "H112": "F108 0.99"}, "bader_charges_e": {"N102": -1.52, "Mo105": 2.7, "F108": -0.78, "H111": -0.09, "H112": 0.7}, "gap_eV": {"r²SCAN+rVV10": 0.93, "HSE06-D3(BJ)": 1.93}, "dipole_e_Å": -0.32}, {"state": "the path's end", "is": "a minimum", "energy_eV": 0.8, "lengths_Å": {"Mo105–H111": 1.66, "H111–H112": 2.2, "Mo105–F108": 3.56, "H112–F108": 0.98, "H112–N102": 1.67}, "bonded_neighbours_Å": {"N102": "H104 1.01, H103 1.01, Si71 1.74", "Mo105": "H111 1.66, F109 1.83, F110 1.86, F106 1.88, F107 1.89, N97 1.96", "F108": "H112 0.98", "H111": "Mo105 1.66", "H112": "F108 0.98"}, "bader_charges_e": {"N102": -1.52, "Mo105": 2.71, "F108": -0.79, "H111": -0.11, "H112": 0.7}, "gap_eV": {"r²SCAN+rVV10": 0.71, "HSE06-D3(BJ)": 1.71}, "dipole_e_Å": -0.25}, {"state": "the leaving gas", "is": "a molecule of HF", "lengths_Å": {"H112–F108": 0.92}, "bonded_neighbours_Å": {"F108": "H112 0.92", "H112": "F108 0.92"}, "bader_charges_e": {"F108": -0.72, "H112": 0.72}, "homo_lumo_gap_eV": {"r²SCAN+rVV10": 9.73, "HSE06-D3(BJ)": 10.74}}, {"state": "the settled product", "bonded_neighbours_Å": {"N102": "H104 1.01, H103 1.01, Si71 1.72", "Mo105": "H111 1.66, F110 1.87, F106 1.87, F109 1.88, F107 1.89, N97 1.89", "H111": "Mo105 1.66"}, "bader_charges_e": {"N102": -1.55, "Mo105": 2.71, "H111": -0.16}, "gap_eV": {"r²SCAN+rVV10": 0.4, "HSE06-D3(BJ)": 1.43}, "dipole_e_Å": -0.04}, {"state": "the products together on the surface", "bonded_neighbours_Å": {"N102": "H103 1.01, H104 1.01, Si71 1.72", "Mo105": "H111 1.67, F107 1.87, F106 1.87, F110 1.88, F109 1.89, N97 1.90", "F108": "H112 0.97", "H111": "Mo105 1.67", "H112": "F108 0.97"}, "bader_charges_e": {"N102": -1.56, "Mo105": 2.73, "F108": -0.79, "H111": -0.19, "H112": 0.7}, "gap_eV": {"r²SCAN+rVV10": 0.58, "HSE06-D3(BJ)": 1.52}, "dipole_e_Å": -0.27}, {"state": "the product without its by-product", "bonded_neighbours_Å": {"N102": "H104 1.01, H103 1.01, Si71 1.72", "Mo105": "H111 1.67, F106 1.86, F107 1.88, F109 1.89, F110 1.89, N97 1.88", "H111": "Mo105 1.67"}, "bader_charges_e": {"N102": -1.54, "Mo105": 2.71, "H111": -0.19}, "gap_eV": {"r²SCAN+rVV10": 0.46, "HSE06-D3(BJ)": 1.38}, "dipole_e_Å": -0.07}], "vibrations_at_its_top": {"method": "r²SCAN+rVV10, harmonic, with imaginary wavenumbers written as negative", "moving_atoms": "H5F5MoN2", "zero_point_energy_less_the_reactants_eV": 0.26, "wavenumbers_per_cm": [3590, 3494, 3409, 2710, 2045, 1575, 1211, 1116, 1064, 1048, 916, 857, 802, 717, 714, 684, 666, 636, 627, 598, 544, 433, 332, 318, 297, 269, 243, 221, 207, 165, 154, 138, 115, 108, 87, 65, 63, 32, -32]}, "positions_Å": {"saddle 2": "Si71 1.30 1.38 13.23; N97 1.45 5.06 13.91; N102 1.11 1.64 14.94; H103 0.79 0.80 15.42; H104 0.57 2.43 15.28; Mo105 2.68 5.07 15.47; F106 1.63 6.60 15.76; F107 3.87 5.60 16.84; F108 3.61 2.04 15.61; F109 1.87 3.94 16.66; F110 4.19 5.30 14.40; H111 2.65 3.71 14.54; H112 2.66 1.85 15.40", "the product without its by-product": "Si71 1.28 1.41 13.24; N97 1.35 5.10 13.92; N102 0.78 1.84 14.83; H103 0.06 1.23 15.21; H104 1.53 1.90 15.50; Mo105 2.59 5.39 15.30; F106 3.59 6.84 15.92; F107 3.74 4.10 16.05; F109 1.22 6.48 15.99; F110 3.84 5.10 13.91; H111 1.62 4.34 16.17"}, "notes_on_the_results": {"doubts": ["At saddle 2 none of the step's own bonds is clearly forming or breaking: each is either well beyond a bond's length or little changed by the unstable mode, in which F107 moves most. So it's either a very loose saddle or that of another motion on the way, such as a group's turning. Values that rest on it are this path's, and a better path may lie lower."]}}], "rates": {"about": "Rates are by transition-state theory, from each named method's energies on r²SCAN+rVV10's structures, with a value for each temperature. The spread is the range of the methods' logarithms. rev-vdW-DF2 and optB88-vdW are close kin, so their agreement shows little. Gases are ideal, with their translation, rigid rotation, symmetry number and spin. Calculated vibrations are r²SCAN+rVV10's harmonic ones, of the whole molecule and of the surface's light atoms that it engages. A small imaginary one counts as real, and any under 50 cm⁻¹ is raised to that. Every site is taken to cover 0.2 nm², to match the calculated one, to ignore its neighbours and to trap each molecule that strikes it while it's empty. Desorption follows from that by detailed balance. “At once” marks a constant over kT/h, about 10¹³ s⁻¹, where this theory fails and no spread is given. A reaction's rate is how fast an unreacted site is converted for good, if that were its only reaction. A product can fall back until its by-product leaves, or until a further step uses it up, which is assumed to take a second. Only the time that a site spends unreacted is counted, so a rate can exceed that step's. The rate includes the wait for a molecule, so it can't exceed the collisions, and methods that all reach that limit may still differ on the barrier. Tunnelling, other conformers and a weakly bound molecule's free gliding are left out, so the spread isn't the whole error. These are single steps on an ideal face, and not rates of growth.", "celsius": [150, 250, 350, 450], "gas_pressure_Pa": 10, "log10_collisions_with_a_site_per_second": [5.3, 5.2, 5.2, 5.1], "the_whole_molecule": {"vibrations": "calculated", "entropy_of_adsorption_J_per_mol_K_at_250_C_and_1_bar": -69, "desorption": {"log10_prefactor_per_second_at_250_C": 12.6, "arrhenius_activation_energy_eV_at_250_C": {"optB88-vdW": 0.02, "HSE06-D3(BJ)": 0.01}, "log10_rate_constant_per_second": {"r²SCAN+rVV10": [12.7, 12.7, 12.6, 12.6], "rev-vdW-DF2": [12.6, 12.6, 12.6, 12.6], "optB88-vdW": [12.3, 12.4, 12.4, 12.4], "HSE06-D3(BJ)": [12.4, 12.5, 12.5, 12.5], "spread": [0.4, 0.3, 0.2, 0.2]}}, "log10_share_of_sites_taken_if_it_did_not_react": {"r²SCAN+rVV10": [-7.4, -7.4, -7.5, -7.5], "rev-vdW-DF2": [-7.4, -7.4, -7.4, -7.4], "optB88-vdW": [-7.0, -7.1, -7.2, -7.2], "HSE06-D3(BJ)": [-7.2, -7.2, -7.3, -7.3], "spread": [0.4, 0.3, 0.3, 0.3]}}, "reactions": [{"equation": "MoF₅* + H₂ → MoHF₄* + HF", "vibrations": "calculated", "over_its_transition_state_from_the_bound_molecule": {"log10_prefactor_per_second_at_250_C": 9.2, "arrhenius_activation_energy_eV_at_250_C": {"r²SCAN+rVV10": 0.98, "rev-vdW-DF2": 1.03, "optB88-vdW": 1.1, "HSE06-D3(BJ)": 1.07}, "log10_rate_constant_per_second": {"r²SCAN+rVV10": [-2.4, -0.2, 1.3, 2.4], "rev-vdW-DF2": [-3.1, -0.7, 0.9, 2.0], "optB88-vdW": [-3.8, -1.3, 0.4, 1.6], "HSE06-D3(BJ)": [-3.5, -1.0, 0.6, 1.8], "spread": [1.4, 1.1, 0.9, 0.8]}}, "log10_reverse_rate_constant_per_second": {"r²SCAN+rVV10": [8.7, 9.2, 9.5, 9.8], "rev-vdW-DF2": [8.4, 8.9, 9.3, 9.6], "optB88-vdW": [8.4, 9.0, 9.4, 9.6], "HSE06-D3(BJ)": [3.7, 5.2, 6.2, 6.9], "spread": [5.0, 4.0, 3.3, 2.9]}, "desorption_of_its_by_product": {"log10_prefactor_per_second_at_250_C": 15.0, "arrhenius_activation_energy_eV_at_250_C": {"r²SCAN+rVV10": 0.57, "rev-vdW-DF2": 0.53, "optB88-vdW": 0.56, "HSE06-D3(BJ)": 0.53}, "log10_rate_constant_per_second": {"r²SCAN+rVV10": [8.2, 9.5, 10.4, 11.0], "rev-vdW-DF2": [8.7, 10.0, 10.8, 11.3], "optB88-vdW": [8.3, 9.6, 10.5, 11.1], "HSE06-D3(BJ)": [8.7, 9.9, 10.7, 11.3], "spread": [0.5, 0.5, 0.4, 0.3]}}, "log10_chance_that_a_colliding_molecule_reacts_before_it_leaves": {"r²SCAN+rVV10": [-15.7, -13.0, -11.4, -10.2], "rev-vdW-DF2": [-15.9, -13.4, -11.7, -10.6], "optB88-vdW": [-16.5, -13.8, -12.0, -10.8], "HSE06-D3(BJ)": [-15.9, -13.5, -11.9, -10.7], "spread": [0.8, 0.8, 0.6, 0.6]}, "log10_rate_per_site_per_second": {"r²SCAN+rVV10": [-10.5, -7.8, -6.2, -5.1], "rev-vdW-DF2": [-10.6, -8.2, -6.6, -5.4], "optB88-vdW": [-11.2, -8.6, -6.9, -5.7], "HSE06-D3(BJ)": [-10.6, -8.3, -6.7, -5.5], "spread": [0.7, 0.8, 0.7, 0.6]}}]}, "run_times": ["r²SCAN+rVV10 relaxation, with the learned potential PET-MAD choosing the steps, 9 runs (110 to 112 atoms): 42 to 216 s each on 16 vCPUs (AMD EPYC, Intel Xeon).", "r²SCAN+rVV10 single point, with a search for lower electronic states, 15 runs (110 to 112 atoms): 52 to 273 s each on 16 vCPUs (AMD EPYC, Intel Xeon).", "r²SCAN+rVV10 relaxation of a molecule in the DFT code, with the learned potential PET-MAD choosing the steps, 2 runs (2 atoms): 11 to 27 s each on 8 vCPUs (AMD EPYC, Intel Xeon).", "r²SCAN+rVV10 single point of a molecule in the DFT code, with a search for lower electronic states, 2 runs (2 atoms): 14 to 37 s each on 8 vCPUs (AMD EPYC, Intel Xeon).", "search for the step's paths with the learned potential PET-MAD and D3(BJ) (112 atoms): 3,572 s on 16 vCPUs (AMD EPYC).", "first guesses at the step's saddles with the learned potential PET-MAD and D3(BJ) (112 atoms): 501 s on 16 vCPUs (AMD EPYC).", "searches for saddles and their ends with a learned potential, and not DFT, 3 runs (112 atoms): 18 to 81 s each on one shared H100.", "turning groups about their bonds, with no energies: 2 s on 4 vCPUs (Intel Xeon).", "checks of the proposed structures with the learned potential PET-MAD and D3(BJ) (112 atoms): 341 s on 8 vCPUs (Intel Xeon).", "r²SCAN+rVV10 search for saddles and their ends in the DFT code, with the learned potential PET-MAD choosing the steps (112 atoms): 1,191 s on 32 vCPUs (AMD EPYC).", "anneals by molecular dynamics, and relaxations with a learned potential, and not DFT (110 atoms): 59 s on one shared H100.", "rev-vdW-DF2 single point, with a search for lower electronic states, 4 runs (110 to 112 atoms): 53 to 206 s each on 16 vCPUs (AMD EPYC, Intel Xeon).", "optB88-vdW single point, with a search for lower electronic states, 4 runs (110 to 112 atoms): 44 to 240 s each on 16 vCPUs (AMD EPYC, Intel Xeon).", "HSE06-D3(BJ) single point, with a search for lower electronic states, 2 runs (110 atoms): 17 to 18 s each on one H100.", "rev-vdW-DF2 single point of a molecule in the DFT code, with a search for lower electronic states, 2 runs (2 atoms): 11 to 84 s each on 8 vCPUs (AMD EPYC, Intel Xeon).", "optB88-vdW single point of a molecule in the DFT code, with a search for lower electronic states, 2 runs (2 atoms): 9 to 84 s each on 8 vCPUs (AMD EPYC, Intel Xeon).", "HSE06-D3(BJ) single point of a molecule in the DFT code, with a search for lower electronic states, 2 runs (2 atoms): 13 to 98 s each on 8 vCPUs (AMD EPYC, Intel Xeon).", "rev-vdW-DF2 single points on 5 structures in the DFT code, with a search for lower electronic states (112 atoms): 884 s on 16 vCPUs (Intel Xeon).", "optB88-vdW single points on 5 structures in the DFT code, with a search for lower electronic states (112 atoms): 163 s on 16 vCPUs (AMD EPYC).", "HSE06-D3(BJ) single points on 5 structures in the DFT code, with a search for lower electronic states (112 atoms): 89 s on one H100.", "r²SCAN+rVV10 force constants by finite differences in the DFT code, 14 runs (110 to 112 atoms): 101 to 801 s each on 16 vCPUs (AMD EPYC, Intel Xeon).", "r²SCAN+rVV10 force constants by finite differences in the DFT code, 2 runs (2 atoms): 23 to 74 s each on 8 vCPUs (AMD EPYC, Intel Xeon).", "single points of a molecule or a capped cluster in HSE06-D3(BJ), ωB97M-V, r²SCAN+rVV10, in a triple-zeta basis, in the DFT code, 8 runs (2 to 18 atoms): 6 to 64 s each on 8 vCPUs (Intel Xeon).", "CCSD(T) of a molecule or a capped cluster in a triple-zeta basis, with MP2 in a quadruple-zeta one, in the DFT code, 5 runs (16 to 18 atoms): 41 to 365 s each on 32 vCPUs (AMD EPYC, Intel Xeon).", "CCSD(T) of a molecule or a capped cluster in a triple-zeta basis, with MP2 in a quadruple-zeta one, in the DFT code, 2 runs (2 atoms): 10 to 13 s each on 8 vCPUs (Intel Xeon).", "CCSD(T) of a molecule or a capped cluster in a triple-zeta basis, with MP2 in a quadruple-zeta one, in the DFT code (16 atoms): 135 s on 16 vCPUs (AMD EPYC).", "HSE06-D3(BJ) single point, with a search for lower electronic states, 2 runs (110 to 112 atoms): 191 to 206 s each on 16 vCPUs (AMD EPYC)."]}